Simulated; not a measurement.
{"series": "Al(CH3)2* + MoCl5* → Al(CH3)2Cl* + MoCl4*, on the clean faces of conductors", "what_changes": "the face", "about": "These values are gathered from the members' own records, and the series may have further members that aren't given here. A pair of members is compared in the methods that have both. The methods disagree on it if two put it in opposite orders, each by more than any stated margin, and it's otherwise too close to tell if one is within that margin. Signs are counted likewise. A percentage is null where the mean size is within the margin. Agreement between methods doesn't show that they're right.", "quantities": [{"quantity": "the reaction's energy, in eV", "methods_and_checks": ["Plane-wave PAW DFT. rev-vdW-DF2 made the structures and vibrations, from starts that learned potentials proposed, and r²SCAN+rVV10, optB88-vdW and RPBE are single points on those structures. optB88-vdW is close kin to rev-vdW-DF2, so their agreement shows little, and RPBE has no dispersion, so it binds large fragments too weakly. A star marks what is adsorbed. Each fragment is alone in its cell on a clean face, where a film that grows is crowded and rough. Energies are electronic, with no zero-point energy unless they say so. Against 9 binding energies of H, O and small molecules on Ru, Rh and Ir, derived from measurements, the mean absolute error was 0.33 eV (29% of the mean size) in rev-vdW-DF2, 0.49 (43%) in r²SCAN+rVV10, 0.33 (29%) in optB88-vdW and 0.29 (25%) in RPBE. In rev-vdW-DF2, all of them were too strong. RPBE's error is mostly that of NH₃ and two alkanes, which it binds too weakly or not at all. In rev-vdW-DF2, 7 differences between them of over 0.2 eV (0.61 on average) were 25% off, and 100% had the right sign. So rev-vdW-DF2 missed our pass mark (0.2 eV and 25%, with differences under 50% off and 85% right in sign). Trends between faces are barely tested. No measured case had a halogen, a precursor or a large ligand, or was on Mo or a compound. In all 26 whole reactions that were checked against tabulated enthalpies (of metal halides, carbonyls and RuO₄), all four methods put the way from the gaseous precursor to the film too far uphill, by a mean 1.6 to 1.9 eV a molecule (47% to 57% of the mean size). Their spread doesn't show this error, and how it's shared among the steps is unknown."], "members": [{"member": "Mo(110)", "rev-vdW-DF2": -0.92, "r²SCAN+rVV10": -0.91, "optB88-vdW": -1.01, "RPBE": -0.82}, {"member": "Mo(111)", "rev-vdW-DF2": -0.56, "r²SCAN+rVV10": -0.58, "optB88-vdW": -0.7, "RPBE": -0.67}, {"member": "Mo(321)", "rev-vdW-DF2": -0.5, "r²SCAN+rVV10": -0.58, "optB88-vdW": -0.58, "RPBE": -0.33}], "agreement": {"margin": 0.05, "all methods but RPBE": {"on_each_member's_sign": {"agree": 3, "disagree": 0}, "on_each_pair's_order": {"agree": 2, "disagree": 0, "too_close_to_tell": 1}}, "all methods": {"on_each_member's_sign": {"agree": 3, "disagree": 0}, "on_each_pair's_order": {"agree": 2, "disagree": 0, "too_close_to_tell": 1}}, "r²SCAN+rVV10 against rev-vdW-DF2": {"on_each_member's_sign": {"agree": 3, "disagree": 0}, "on_each_pair's_order": {"agree": 2, "disagree": 0, "too_close_to_tell": 1}, "mean_difference": -0.03, "mean_absolute_difference_as_percent_of_the_mean_size": 5.6, "mean_absolute_difference_in_changes_between_members_as_percent_of_their_mean_size": 21.4}, "optB88-vdW against rev-vdW-DF2": {"on_each_member's_sign": {"agree": 3, "disagree": 0}, "on_each_pair's_order": {"agree": 3, "disagree": 0}, "mean_difference": -0.103, "mean_absolute_difference_as_percent_of_the_mean_size": 15.7, "mean_absolute_difference_in_changes_between_members_as_percent_of_their_mean_size": 14.3}, "RPBE against rev-vdW-DF2": {"on_each_member's_sign": {"agree": 3, "disagree": 0}, "on_each_pair's_order": {"agree": 3, "disagree": 0}, "mean_difference": 0.0533, "mean_absolute_difference_as_percent_of_the_mean_size": 19.2, "mean_absolute_difference_in_changes_between_members_as_percent_of_their_mean_size": 66.7}}}]}